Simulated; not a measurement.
{"formula": "KU(BO3)2", "space_group": "R-3", "property": "relaxed structure and formation energy", "method": {"name": "r²SCAN+U (U = 1 eV on uranium)", "program": "dft", "known_error": "On oxides and halides of Ce and uranium in our tests, it missed measured formation enthalpies by 0.04 eV per atom on average."}, "notes": ["A learned potential took the relaxation's first steps, and DFT finished it. No distortion of lower symmetry was looked for, except any that an order of spins or orbitals brings, so the crystal may be unstable against one.", "The values with spin–orbit coupling rest on a further run, with no atom moved and the spins started along c. All the others leave it out.", "The hull is built from a list of measured and predicted phases of these elements, in the same method. Most of those were relaxed by a learned potential and then loosely by DFT, which in a few left the potential's cell as it was.", "The energies of the metals with a U, and of O₂, F₂ and Cl₂, each have a shift that is fitted to measured formation enthalpies.", "Our list of phases has no other structure of this formula, so none was compared.", "The moments on uranium are the spins alone, without the orbital moment, which opposes the spin and is usually as large or larger. The real moments on uranium, and their order, may be quite different, or they may vanish.", "Uranium has no stable isotope, so this crystal is radioactive.", "The formation energy isn't corrected for spin–orbit coupling.", "In our tests on UO₂, CeO₂ and CeF₃, the gap in r²SCAN+U was about 1 to 3 eV too narrow (against the measured gaps in Chen and Kaltsoyannis, J. Phys. Chem. C 126, 11426, 2022; Lukens et al., Chemical Science, 2023; and Itoh et al., Journal of Luminescence, 2009).", "With spin–orbit coupling a gap in r²SCAN+U is usually too narrow, so it needn't be nearer the real one than the gap without.", "r²SCAN+U can choose the wrong magnetic order, or give one to a crystal that really has none."], "caution": "Some of these results are doubtful; see the notes after them.", "structure": {"cell": {"a": 5.259, "c": 17.588}, "sites": [["K", "3a", 0, 0, 0], ["U", "3b", 0, 0, 0.5], ["B", "6c", 0, 0, 0.237], ["O", "18f", 0.0433, 0.4495, 0.9042]], "relaxed_in": "r²SCAN+U (U = 1 eV on uranium)", "before_relaxation": {"source": "a calculated one from the Alexandria database", "space_group": "R-3", "cell": {"a": 5.317, "c": 17.946}, "sites": [["K", "3a", 0, 0, 0], ["U", "3b", 0, 0, 0.5], ["B", "6c", 0, 0, 0.2359], ["O", "18f", 0.042, 0.4568, 0.9031]]}}, "values": {"formation_energy_eV_per_atom": -2.925, "energy_above_hull_meV_per_atom": 27, "band_gap_eV": 2.44, "gap_is_direct": true, "least_direct_gap_eV": 2.44, "density_g_per_cm3": 4.67, "volume_Å3_per_atom": 14.04, "magnetic_order": "ferromagnetic", "kind_of_order_is_decided_in_this_method": false, "net_moment_μB_per_formula_unit": 1.0, "band_gap_with_spin_orbit_eV": 2.28, "dimensions_of_bonding": 3, "is_polar": false, "nearest_neighbours_Å": {"B–O": 1.37, "U–O": 2.15, "K–O": 2.82}, "neighbours": {"K": "6 O at 2.82 Å [KO₆ octahedron; 6 more O at 3.45 Å]", "U": "6 O at 2.15 Å [UO₆ octahedron]", "B": "3 O at 1.37 Å", "O": "1 B at 1.37 Å, 1 U at 2.15 Å and 1 K at 2.82 Å"}, "lowest_mixture_of_other_formulas": [{"formula": "K5B19O31", "space_group": "C2/c", "share_of_atoms": 0.579, "formation_energy_eV_per_atom": -2.68, "structure_is_from": "the Materials Project"}, {"formula": "K2U4O11", "space_group": "R-3c", "share_of_atoms": 0.403, "formation_energy_eV_per_atom": -3.32, "structure_is_by_analogy": true}, {"formula": "U2O5", "space_group": "C2/c", "share_of_atoms": 0.018, "formation_energy_eV_per_atom": -3.477, "structure_is_by_analogy": true}], "energy_above_that_mixture_meV_per_atom": 27}, "notes_on_the_results": {"notes": ["Another state ties with parallel spins, which are shown by convention.", "The lowest orders that were compared lie within 1 meV per magnetic atom of each other, so in this method the crystal would order only below about 10 K, if at all, unless other pairs of spins couple more strongly.", "Through its 6 O, U shares corners with 6 B. Through its 3 O, B shares corners with 3 U. That count leaves out K.", "The formation energy is relative to bcc K, uranium's fitted energy, α-rhombohedral B and O₂'s fitted energy.", "The magnetic order is undecided, since the lowest states are too close to rank with confidence.", "The gap depends on the order: in r²SCAN+U and on the same k-points, another state, with opposed spins and no net moment, has a gap that is 0.19 eV wider.", "Occupations of the f shells' natural orbitals, out of 1 for each spin, with U = 1 eV on uranium: U, majority 1.00, 0.22, 0.21 × 2, 0.08, 0.07 × 2 and minority 0.17, 0.16 × 2, 0.08, 0.07 × 2, 0.00. These 5f orbitals are found without spin–orbit coupling, which would mix them, so the real states are combinations of them.", "The electrons with a U may settle in several states, and this is the lowest that a search found in this cell.", "The band gap is direct, at Γ. Both edges of the gap belong to the majority spin. The valence bands are as high at the zone-boundary point k = (0.5, 0, 0.5), to within 0.01 eV. Here k is in the reciprocal axes of the conventional cell."]}, "run_times": {"relaxation_and_ground_state": ["The learned potential PET-OMat, first guess at the structure, which DFT may not use (10 atoms): 11 s on 4 vCPUs (Intel Xeon).", "r²SCAN+U single point, 8 runs: from 3 s (10 atoms, 50 k-points, light settings) to 27 s (10 atoms, 245 k-points, spin-polarised) on 4 vCPUs (AMD EPYC), summing to 1.8 min.", "r²SCAN+U single point, 4 runs (spin-polarised): from 6 s (20 atoms, 32 k-points, light settings) to 37 s (20 atoms, 200 k-points) on 16 vCPUs, summing to 64 s.", "r²SCAN+U search for the lowest filling of the orbitals, 2 runs (10 atoms, 25 k-points, spin-polarised, light settings): 9 to 50 s each on 4 vCPUs (AMD EPYC).", "r²SCAN+U relaxation (10 atoms, 81 k-points, spin-polarised, 8 steps): 19 s on 16 vCPUs (AMD EPYC).", "r²SCAN+U single point with band energies, 2 runs (10 atoms, 400 k-points, spin-polarised): 9 s (bands at 88 k-points) and 16 s (bands at 43 k-points) on 16 vCPUs.", "r²SCAN+U single point with band energies (10 atoms, 50 k-points, bands at 15 k-points, spin-polarised): 20 s on 4 vCPUs (AMD EPYC).", "r²SCAN+U+SOC single point with band energies, 2 runs (10 atoms, 50 k-points): 22 s (bands at 15 k-points) and 29 s (with a search for the band edges over many further k-points) on 16 vCPUs (Intel Xeon).", "Together these used 56 vCPU-minutes."]}}